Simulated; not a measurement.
{"formula": "YPdSb", "space_group": "F-43m", "property": "infrared spectrum", "method": {"name": "r²SCAN, from the harmonic vibrations at Γ and the Born charges", "program": "dft", "known_error": "In our tests of r²SCAN on 200 measured infrared and Raman lines of 41 crystals, half of the frequencies were within 1.6% and nine in ten within 7%, soft ones worst, but no intensity was compared with a measurement."}, "notes": ["By symmetry, the optical modes are 2T2, seen in both Raman and infrared spectra.", "Only a few kinds of bond are examined in naming a mode's motion, so it may also stretch others.", "The lines are at their harmonic, transverse frequencies. Stability away from Γ wasn't calculated. Intensities are areas, averaged over directions and for a mole of the formula as it's written. A relative one has the largest as 100. Only the main shares of the kinetic energy are given.", "The values leave out spin–orbit coupling."], "caution": "Some of these results are doubtful; see the notes after them.", "structure": {"cell": {"a": 6.575}, "sites": [["Y", "4a", 0, 0, 0], ["Pd", "4c", 0.25, 0.25, 0.25], ["Sb", "4b", 0.5, 0.5, 0.5]], "relaxed_in": "r²SCAN", "starting_structure": "a calculated one from the Materials Project"}, "values": {"infrared_active_lines": 2, "strongest_line_cm-1": null}, "ground_state": {"method": "r²SCAN", "program": "dft", "energy_above_hull_meV_per_atom": 0, "magnetic_order": "none"}, "notes_on_the_results": {"notes": ["In r²SCAN the gap is only 0.29 eV, under the 0.3 eV that we ask of an infrared spectrum. So the spectrum's numbers are only as calculated, and none but the number of lines counts as a value.", "The Born charges, as means over directions and each element's atoms, are 2.40 for Y, −1.77 for Pd and −0.63 for Sb. A flat surface's strongest phonon polariton, at which the permittivity is −1, lies at 184 cm⁻¹.", "The remaining notes are on the crystal's structure and ground state.", "Without spin–orbit coupling, a narrow gap in r²SCAN of a compound of Sb, Te, Hg or Tl can be too wide as well as too narrow."]}, "run_times": {"this_property": ["r²SCAN DFPT Γ-point phonons, permittivity and Born charges with their ground state (3 atoms, 7×7×7 k-mesh, further k-points of its own for the field's response): 26 s on 4 vCPUs (AMD EPYC)."]}}